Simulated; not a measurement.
{"formula": "RaGa(BO3)F2", "space_group": "P6_3/m", "property": "refractive index and optical absorption", "method": {"name": "r²SCAN by independent particles, moved to HSE06's gap, without excitons, local fields, phonons or spin–orbit coupling", "program": "dft", "known_error": "In our tests on 54 crystals with direct gaps over 1.2 eV, it missed the refractive index measured below the gap by 3% on average, while Abbe numbers were about a quarter too high, and absorption near the edge was often only half the measured."}, "notes": ["The onsets share the error of HSE06's gap. In our tests on 19 crystals other than halides to which it gave over 6 eV, HSE06 missed the measured gap, mostly an edge of absorption, by 0.65 eV on average, and was usually too narrow.", "The remaining notes are on the crystal's structure and ground state.", "Nearly all the compounds of Ra from which the hull is built are copies of like elements' compounds, so a missing competing phase is likelier than usual.", "The gap in r²SCAN is typically 20 to 30% too narrow, by our tests."], "caution": "Some of these results are doubtful; see the notes after them.", "values": {"refractive_index_at_long_wavelengths": 1.66, "electronic_permittivity": 2.75, "refractive_index_at_589_nm": 1.67, "refractive_index_at_589_nm_by_polarisation": {"across c": 1.69, "along c": 1.64}, "birefringence_at_long_wavelengths": 0.045, "birefringence_at_589_nm": 0.047, "abbe_number": 78, "onset_of_direct_absorption_at_1_per_μm_eV": 7.4, "onset_above_band_gap_eV": 0.54, "onset_of_direct_absorption_at_10_per_μm_eV": 8.23, "direct_absorption_at_589_nm_per_μm": 0, "efficiency_of_an_ideal_solar_cell_0.5_μm_thick_by_direct_absorption_percent": 0.0}, "structure": {"cell": {"a": 4.947, "c": 9.881}, "sites": [["Ra", "2b", 0, 0, 0], ["Ga", "2c", "1/3", "2/3", 0.25], ["B", "2d", "2/3", "1/3", 0.25], ["O", "6h", 0.3815, 0.0637, 0.25], ["F", "4f", "1/3", "2/3", 0.0513]], "relaxed_in": "r²SCAN", "starting_structure": "a guess, made by putting other elements into another crystal's structure, with its cell estimated from like compounds, by learned potentials and a fit to DFT's volumes"}, "ground_state": {"method": "r²SCAN", "program": "dft", "energy_above_hull_meV_per_atom": 0, "magnetic_order": "none"}, "notes_on_the_results": {"notes": ["Every transition is moved up by 1.16 eV, which makes the least direct gap 7.22 eV, as in HSE06. The band gap in HSE06 is 6.86 eV, and without phonons nothing is absorbed between the two.", "The transition across r²SCAN's least direct gap, at Γ, is forbidden or nearly so: its Kane energy 2|p|²/m is under 0.01 eV. The first transition at that point whose mean Kane energy is 1 eV or more lies 0.17 eV higher.", "Some polarisation reaches 1 per μm at 7.39 eV, and at 7.73 eV all of them do, a spread of 0.34 eV. By axis, it is first reached at 7.39 eV across c and 7.73 eV along c.", "Up to 14 eV, the mean ε₂, smoothed by 0.1 eV, has peaks of 2.1 at 9.0 eV, 2.8 at 10.3 eV, 2.9 at 11.2 eV and 2.9 at 12.6 eV.", "Spin–orbit coupling, which is left out, narrows the least direct gap by 0.08 eV, and may move the onsets by as much."]}, "run_times": {"this_property": ["HSE06 single point with band energies (16 atoms, 32 k-points, bands at 2 k-points): 11 s on 16 vCPUs (Intel Xeon).", "r²SCAN single point with independent-particle optics, 2 runs (16 atoms, 108 k-points): 19 s (1 k-point for the optics, 43 empty bands) and 14 min (60 empty bands, k·p interpolation between the k-points) on 4 vCPUs (Intel Xeon).", "Together these used 60 vCPU-minutes."]}}